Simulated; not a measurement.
{"formula": "Sr2SiSe2S2", "space_group": "P2_1/m", "property": "electric field gradients and quadrupole couplings", "method": {"name": "r²SCAN+rVV10", "program": "dft", "known_error": "In our tests on 74 crystals, 83 quadrupole couplings of various elements lay typically 10% from the measured ones, and within 25% four times in five, though small ones can be far off."}, "notes": ["The gradients are for atoms at rest. Vzz is the tensor's principal value of largest size. A coupling is the size of eQVzz/h, for the isotope's tabulated quadrupole moment Q (Stone, IAEA, INDC(NDS)-0833, 2021). A site's number counts its element's sites in the structure's order.", "The remaining notes are on the crystal's structure and ground state.", "The gap in r²SCAN+rVV10 is typically 20 to 30% too narrow, by our tests."], "caution": "Some of these results are doubtful; see the notes after them.", "values": {"sites": {"Sr1": {"Vzz_1e21_V_per_m2": -2.64, "asymmetry": 0.08, "isotope": "87Sr", "quadrupole_coupling_size_MHz": 19.4, "highest_NQR_line_MHz": 3.24}, "Sr2": {"Vzz_1e21_V_per_m2": -4.55, "asymmetry": 0.81, "isotope": "87Sr", "quadrupole_coupling_size_MHz": 33.6, "highest_NQR_line_MHz": 5.28}, "Si": {"Vzz_1e21_V_per_m2": 0.27, "asymmetry": 0.8}, "Se": {"Vzz_1e21_V_per_m2": 23.0, "asymmetry": 0.08}, "S1": {"Vzz_1e21_V_per_m2": 10.9, "asymmetry": 0.08, "Vzz_axis": "towards a neighbouring Si", "isotope": "33S", "quadrupole_coupling_size_MHz": 18.2, "highest_NQR_line_MHz": 9.13}, "S2": {"Vzz_1e21_V_per_m2": 10.5, "asymmetry": 0.37, "Vzz_axis": "towards a neighbouring Si", "isotope": "33S", "quadrupole_coupling_size_MHz": 17.7, "highest_NQR_line_MHz": 9.04}}}, "structure": {"cell": {"a": 6.635, "b": 6.933, "c": 8.359, "beta": 108.62}, "sites": [["Sr", "2e", 0.2057, 0.25, 0.4212], ["Sr", "2e", 0.2829, 0.25, 0.9507], ["Si", "2e", 0.724, 0.25, 0.7961], ["Se", "4f", 0.5022, 0.0039, 0.2685], ["S", "2e", 0.8919, 0.25, 0.0586], ["S", "2e", 0.9197, 0.25, 0.6383]], "relaxed_in": "r²SCAN+rVV10", "starting_structure": "a calculated one, made by putting other elements into a structure from the Materials Project or the Crystallography Open Database and relaxing it with the learned potential PET-OMat"}, "ground_state": {"method": "r²SCAN+rVV10", "program": "dft", "energy_above_hull_meV_per_atom": 43, "magnetic_order": "none"}, "notes_on_the_results": {"notes": ["By Löwdin's projections, S1's p orbital along the axis of Vzz holds 1.37 electrons, and the two across it 1.70 each on average; S2's p orbital along the axis of Vzz holds 1.38 electrons, and the two across it 1.70 each on average. These counts move charge from anions to cations, so they compare only between sites with like neighbours, and to about 0.03 electron. In our tests such counts followed large changes of a gradient, but not always those of about 10%.", "Where the asymmetry is near 1, Vzz's sign and axis say little.", "The remaining notes are on the crystal's structure and ground state.", "The crystal lies 43 meV per atom above another structure of this formula, one built by analogy with a form of Ba₂SiSe₂S₂, in space group P2_1/m too but with its atoms arranged differently."]}, "run_times": {"this_property": ["r²SCAN+rVV10 single point with electric field gradients (14 atoms, 120 k-points): 13 s on 16 vCPUs (AMD EPYC).", "r²SCAN+rVV10 single point (14 atoms, 120 k-points): 16 s on 16 vCPUs (AMD EPYC).", "Together these used 7.7 vCPU-minutes."]}}